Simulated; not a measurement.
{"formula": "Sc3Zn4Al2", "space_group": "C2/m", "property": "Bader charges", "method": {"name": "r²SCAN, with Bader's analysis of the density", "program": "our DFT code", "known_error": "In our tests on over 100 crystals, our DFT code's and VASP's mean charges of an element differed by 0.01 e in the median, and by about 0.3 e at most, in perchlorates, where our DFT code's match a calculation with all the electrons."}, "notes": ["Sites are numbered by element in the order of the structure's list, and are given only where an element's atoms differ by 0.05 e or more.", "A Bader charge is not an oxidation state: in a salt it's usually smaller, and in an alloy it also counts how the atoms share the space.", "Our own script averages the atoms' charges, and gives any maximum of the density on a bond between two like atoms of a non-metal or metalloid to those atoms.", "Electrons between the atoms, as in an electride, count as an atom's unless the density has a maximum there."], "caution": "The crystal's structure or ground state is in some doubt; see the notes after the results.", "structure": {"cell": {"a": 9.904, "b": 4.348, "c": 8.2, "beta": 116.53}, "sites": [["Sc", "2a", 0, 0, 0], ["Sc", "4i", 0.3348, 0, 0.3289], ["Zn", "4i", 0.0711, 0, 0.4069], ["Zn", "4i", 0.2909, 0, 0.9604], ["Al", "4i", 0.3877, 0, 0.7221]], "relaxed_in": "r²SCAN", "starting_structure": "a calculated one from the Alexandria database"}, "values": {"mean_charges_e": {"Sc": 1.45, "Zn": -1.16, "Al": 0.13}, "charges_of_unlike_sites_e": {"Zn1": -1.29, "Zn2": -1.03}, "mean_basin_volumes_Å3": {"Sc": 12.1, "Zn": 21.9, "Al": 17.0}}, "ground_state": {"method": "r²SCAN", "program": "our DFT code", "energy_above_hull_meV_per_atom": 6, "magnetic_order": "ferromagnetic", "kind_of_order_is_decided_in_this_method": false}, "notes_on_the_results": {"notes": ["The remaining notes are on the crystal's structure and ground state.", "The magnetic order is undecided, since the lowest states are too close to rank with confidence. DFT often gives a metal weak moments that the real one lacks, so this one's may not be real."]}, "run_times": {"this_property": ["Our DFT code, r²SCAN single point with Bader charges (9 atoms, 576 k-points, spin-polarised): 50 s on 16 vCPUs (AMD EPYC)."]}}